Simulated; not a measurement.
{"formula": "Mg4Pd2In5", "space_group": "P2/m", "property": "plasma frequency and Fermi velocity", "method": {"name": "r²SCAN", "program": "The DFT code and BoltzTraP2 26.3.1", "known_error": "In our tests on 28 metals, its plasma frequencies missed the measured ones by 13% in the median and were mostly too high, most of all in the magnets Fe and FeSn, at 1.7 and 2.6 times the measured."}, "notes": ["BoltzTraP2 interpolated the bands from 13778 irreducible k-points. The sums over the Fermi surface are at 300 K, without spin–orbit coupling. The plasma frequency is Drude's, unscreened. All electrons are taken to have one mean free path λ, which isn't calculated. Correlations that make electrons heavier are left out."], "structure": {"cell": {"a": 7.602, "b": 3.189, "c": 9.513, "beta": 92.68}, "sites": [["Mg", "2m", 0.2983, 0, 0.5653], ["Mg", "2m", 0.301, 0, 0.1444], ["Pd", "2n", 0.4163, 0.5, 0.358], ["In", "1b", 0, 0.5, 0], ["In", "2n", 0.041, 0.5, 0.3348], ["In", "2n", 0.3501, 0.5, 0.8575]], "relaxed_in": "r²SCAN", "starting_structure": "a calculated one from the Alexandria database"}, "values": {"plasma_frequency_eV": 5.9, "rms_fermi_velocity_1e5_m_per_s": 9.1, "resistivity_times_mean_free_path_1e-16_ohm_m2": 13.8, "lowest_plasma_frequency_eV": 4.96, "highest_plasma_frequency_eV": 6.67, "resistivity_times_mean_free_path_along_best_axis_1e-16_ohm_m2": 11.2, "resistivity_times_mean_free_path_along_worst_axis_1e-16_ohm_m2": 18.7}, "ground_state": {"method": "r²SCAN", "program": "dft", "energy_above_hull_meV_per_atom": 15, "magnetic_order": "none"}, "notes_on_the_results": {"notes": ["The plasma frequency is 6.67 eV along b, 5.94 normal to the bc plane and 4.96 along c, with a root mean square of 5.90. On their own k-mesh, these sums have 0.34 states per eV and atom at the Fermi level.", "The resistivity times λ is 11.2 × 10⁻¹⁶ Ω m² along b, 13.4 at 3° from the normal to the bc plane and 18.7 at 3° from c, with a harmonic mean of 13.8."]}, "run_times": {"this_property": ["r²SCAN single point with band energies, 22 runs (11 atoms, 180 k-points): from 7 s (bands at 95 k-points) to 71 s (bands at 1,531 k-points) on 16 vCPUs, summing to 12 min.", "BoltzTraP2, band interpolation and Boltzmann transport, 4 runs (11 atoms): from 9 s (7 bands, 95 irreducible k-points) to 36 s (8 bands, 1,771 irreducible k-points) on 4 vCPUs (AMD EPYC), summing to 74 s.", "BoltzTraP2, band interpolation and Boltzmann transport, 2 runs (11 atoms, 8 bands): 73 s (4,900 irreducible k-points) and 9.9 min (13,778 irreducible k-points) on 32 vCPUs (Intel Xeon).", "Together these used 9.2 vCPU-hours."]}}